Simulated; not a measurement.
{"formula": "CoRh3", "space_group": "Pm-3m", "property": "plasma frequency and Fermi velocity", "method": {"name": "r²SCAN", "program": "The DFT code and BoltzTraP2 26.3.1", "known_error": "In our tests on 28 metals, its plasma frequencies missed the measured ones by 13% in the median and were mostly too high, most of all in the magnets Fe and FeSn, at 1.7 and 2.6 times the measured."}, "notes": ["BoltzTraP2 interpolated the bands from 146 irreducible k-points. The sums over the Fermi surface are at 300 K, without spin–orbit coupling. The plasma frequency is Drude's, unscreened. All electrons are taken to have one mean free path λ, which isn't calculated. Correlations that make electrons heavier are left out.", "These are the figures of the magnetic order that is given, and can change much with that order.", "The remaining notes are on the crystal's structure and ground state.", "r²SCAN puts the magnetic metals Cr, Fe and Co too low in energy beside many of their compounds, so one that has been made can seem unstable, most of all where that element is among its competing phases.", "r²SCAN can give a metal moments that are too large, or that the real one lacks, and can choose the wrong order."], "caution": "The crystal's structure or ground state is in some doubt; see the notes after the results.", "structure": {"cell": {"a": 3.759}, "sites": [["Co", "1a", 0, 0, 0], ["Rh", "3c", 0, 0.5, 0.5]], "relaxed_in": "r²SCAN", "starting_structure": "a calculated one from the Open Quantum Materials Database"}, "values": {"plasma_frequency_eV": 6.76, "rms_fermi_velocity_1e5_m_per_s": 4.78, "resistivity_times_mean_free_path_1e-16_ohm_m2": 5.83, "spin_polarisation_of_current_percent": 3}, "ground_state": {"method": "r²SCAN", "program": "dft", "energy_above_hull_meV_per_atom": 35, "magnetic_order": "ferromagnetic"}, "notes_on_the_results": {"notes": ["The mean plasma frequency is 4.84 eV for the majority spin and 4.71 eV for the minority spin, which add in squares. In these sums the two spins have 0.28 and 0.73 states per eV and atom, with root-mean-square velocities of 6.50 and 3.93 × 10⁵ m/s. With one relaxation time, the current's spin polarisation is 3%, in favour of the majority spin.", "The remaining notes are on the crystal's structure and ground state.", "Another structure of this formula, one built by analogy with a form of FeRh₃, in space group P6_3/mmc, lies 19 meV per atom below the crystal."]}, "run_times": {"this_property": ["r²SCAN single point with band energies, 3 runs (4 atoms, 4,000 k-points, spin-polarised): from 14 s (bands at 320 k-points) to 23 s (bands at 146 k-points) on 4 vCPUs (AMD EPYC), summing to 57 s.", "BoltzTraP2, band interpolation and Boltzmann transport, 2 runs (4 atoms, 17 bands): 23 s (60 irreducible k-points) and 30 s (146 irreducible k-points) on 4 vCPUs (AMD EPYC).", "Together these used 7.3 vCPU-minutes."]}}